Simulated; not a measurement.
{"material": "Os on GaP(001)", "family": "semiconductors under one contact", "design": {"semiconductor": "GaP", "face": "(001)", "contact": "Os"}, "name": "Os on GaP(001)", "semiconductor": "GaP", "semiconductor_face": "(001)", "contact": "Os", "contact_structure": "hcp", "contact_space_group": "P6_3/mmc", "spin": "none, so any magnetic order is left out", "terminating_element": null, "segregated_element": null, "method": "Periodic cells of alternating semiconductor and contact, each with two interfaces and its own orientation of the contact, which takes the strain. The learned potential PET-MAD chose each cell's endings and arrangement. Our DFT code then relaxed all but the semiconductor's middle in r²SCAN (PAW, 480 eV). A barrier joins r²SCAN's Fermi level to the bulk's HSE06 band edges through the electrostatic potential in that middle, with spin–orbit coupling in the valence edge. It and the interface energy are means of the cell's two interfaces. The interface energy is against the bulk semiconductor and the strained contact, whose strain energy is the learned potential's, at the chemical potentials given, which are in the middle of any range that is left free, and against the pure element for any added atoms. That with no reservoir has each cell at the potentials that favour it least, of those that the two crystals allow. A relaxation has settled once its forces are under 0.12 eV/Å and the next step promises under 0.03 eV, or once they are under 0.35 eV/Å and two steps have gained under 0.03 eV.", "check_against_measurements": {"summary": "The calculated electron barriers were compared with 84 published values, for cleanly laid metals and a few silicides on 16 semiconductors, and their difference between two semiconductors under one contact was 0.42 eV off (root mean square), or 0.38 eV without two partly finished cases. Diamond, SiC, GaN and ZnO were then set aside, as their barriers had been 0.6 to 1.2 eV off in separate checks of changing the contact, and on the other eleven it was 0.30 eV off, against 0.58 eV for predicting none, with barriers that were 0.16 eV too low on average, and nearly 0.4 eV on ZnS, ZnTe and CdTe. The difference between two contacts on one III–V crystal was worse than predicting none, and so was that between two nitrides or other such compounds on Si or Ge. On Ge, counting a later comparison, six of the seven contacts that were calculated under 0.35 eV measure 0.49 to 0.60. The ordered alloys, InAs, GaSb, AlSb, AlP, BP, BAs, BeTe, CdSe, the polar faces of CdS, compound contacts on any of these but Si and Ge, hole barriers, interface energies and the effect of changing the face are unchecked.", "properties": {"electron barrier": {"bar": "missed, with an error in a change of 0.42 eV, against a bar of 0.40 and 1.50 for predicting no change, once two partly finished cases are counted", "least_change_taken_as_resolved": "0.45 eV"}}, "failed": {"a barrier's change between two contacts on one III–V crystal": "an error in a change of 0.22 eV, against a bar of 0.40 and 0.17 for predicting no change", "a barrier's change between two nitrides or other such compounds on Si or Ge": "an error in a change of 0.36 eV, against a bar of 0.40 and 0.26 for predicting no change"}}, "notes": ["every interface is clean and at 0 K; the search lets the outer 3 to 4 Å of each crystal mix, which for a reactive metal can take up most or all of the contact, as that may be only 11 Å thick", "the search is short and can miss the lowest arrangement, and the barriers have no image lowering or band bending", "the k-mesh is shifted to leave out the zone's centre, so states at a band's very edge aren't sampled; a negative barrier means that the Fermi level lies in the band, and its size is rough", "VASP supplied the band edges' small steps from the k-mesh to the true extrema, and the spin–orbit shift"], "caution": "Some of these results are doubtful; see the notes after them.", "electron_barrier_eV": 0.99, "hole_barrier_eV": 1.24, "hse06_band_gap_eV": 2.23, "interface_energy_J_per_m2": 1.77, "interface_energy_with_no_reservoir_J_per_m2": 2.06, "values_are": "means over the cells", "cells_without_a_result": 0, "barrier_standard_error_eV": 0.14, "barrier_standard_error_is": "from the difference between a cell's two interfaces", "chemical_potentials_against_the_elements_eV": {"Ga": -0.53, "P": -0.53, "Os": 0.0}, "cells": [{"contact_face": "(10-10)", "contact_strains_percent": [5.2, -0.5], "area_angstrom2": 74.3, "formula": "Ga40Os72P46", "electron_barrier_eV": 0.93, "hole_barrier_eV": 1.31, "interface_energy_J_per_m2": 1.58, "k_mesh": [6, 2, 1], "largest_force_eV_per_angstrom": 0.049, "relaxation_settled": true, "thickest_mixed_layer_angstrom": 0.0, "contact_atoms": 72, "contact_atoms_over_3.6_angstrom_from_the_semiconductors": 48, "structure_from_the_learned_potential": {"lattice_angstrom": [[3.854, 3.854, 0.0], [-11.561, 7.707, 0.0], [4.576, -4.632, 37.323]], "species": ["Os", "Os", "Os", "Os", "Os", "Os", "Os", "Os", "Os", "Os", "Os", "Os", "Os", "Os", "Os", "Os", "Os", "Os", "Os", "Os", "Os", "Os", "Os", "Os", "P", "P", "P", "P", "P", "P", "Ga", "Ga", "Ga", "Ga", "Ga", "P", "P", "P", "P", "P", "Ga", "Ga", "Ga", "Ga", "Ga", "P", "P", "P", "P", "P", "Ga", "Ga", "Ga", "Ga", "Ga", "P", "P", "P", "P", "P", "Ga", "Ga", "Ga", "Ga", "Ga", "P", "P", "P", "P", "P", "Ga", "Ga", "Ga", "Ga", "Ga", "P", "P", "P", "P", "P", "Ga", "Ga", "Ga", "Ga", "Ga", "P", "P", "P", "P", "P", "Ga", "Ga", "Ga", "Ga", "Ga", "P", "P", "P", "P", "P", "Ga", "Ga", "Ga", "Ga", "Ga", "P", "P", "P", "P", "P", "Os", "Os", "Os", "Os", "Os", "Os", "Os", "Os", "Os", "Os", "Os", "Os", "Os", "Os", "Os", "Os", "Os", "Os", "Os", "Os", "Os", "Os", "Os", "Os", "Os", "Os", "Os", "Os", "Os", "Os", "Os", "Os", "Os", "Os", "Os", "Os", "Os", "Os", "Os", "Os", "Os", "Os", "Os", "Os", "Os", "Os", "Os", "Os"], "cartesian_positions_angstrom": [[-8.356, 8.35, -14.93], [-3.208, 7.062, -14.922], [-5.132, 5.137, -14.912], [-6.432, 10.273, -14.916], [-0.002, 3.851, -14.881], [-1.928, 1.924, -14.858], [-5.783, 7.707, -14.188], [-7.71, 5.782, -14.145], [0.654, 1.287, -14.114], [-0.659, 6.419, -14.109], [-2.54, 4.486, -14.104], [2.536, 3.22, -14.111], [-9.323, 7.406, -12.628], [-6.099, 4.155, -12.622], [-4.179, 6.12, -12.602], [-7.39, 9.295, -12.604], [-0.952, 2.892, -12.528], [0.947, 4.811, -12.525], [-4.852, 8.705, -11.887], [-6.715, 6.714, -11.886], [-0.303, 0.296, -11.852], [-3.561, 3.559, -11.848], [1.633, 2.222, -11.762], [-1.636, 5.491, -11.756], [-8.578, 6.838, -10.517], [-6.848, 4.721, -10.513], [-3.728, 5.399, -10.424], [-7.838, 10.02, -10.423], [-0.336, 2.08, -10.381], [0.334, 5.627, -10.379], [-1.789, 5.735, -8.988], [1.786, 1.969, -8.987], [-5.532, 5.725, -8.84], [-6.029, 9.687, -8.837], [-1.925, 1.926, -8.641], [-5.779, 7.706, -7.58], [-1.849, 7.629, -7.506], [-9.711, 7.783, -7.506], [-1.918, 3.918, -7.465], [1.918, 3.787, -7.465], [-7.719, 11.568, -6.094], [-3.828, 7.708, -6.161], [-7.73, 7.709, -6.162], [0.001, 3.855, -6.101], [-3.841, 3.848, -6.094], [0.0, 1.927, -4.769], [-7.708, 5.781, -4.769], [-7.708, 9.634, -4.769], [0.0, 5.781, -4.769], [-3.854, 5.781, -4.769], [-5.781, 9.634, -3.406], [-1.927, 5.781, -3.406], [-5.781, 5.781, -3.406], [1.927, 1.927, -3.406], [-1.927, 1.927, -3.406], [-9.634, 7.708, -2.044], [-1.927, 7.708, -2.044], [-5.781, 7.708, -2.044], [1.927, 3.854, -2.044], [-1.927, 3.854, -2.044], [-3.854, 7.708, -0.681], [0.0, 3.854, -0.681], [-3.854, 3.854, -0.681], [-7.708, 7.708, -0.681], [3.854, 3.854, -0.681], [-7.708, 5.781, 0.681], [0.0, 5.781, 0.681], [-3.854, 5.781, 0.681], [-7.708, 9.634, 0.681], [0.0, 1.927, 0.681], [-1.927, 5.781, 2.044], [-9.634, 9.634, 2.044], [-1.927, 1.927, 2.044], [-5.781, 5.781, 2.044], [-5.781, 9.634, 2.044], [-1.927, 7.708, 3.406], [1.927, 3.854, 3.406], [-1.927, 3.854, 3.406], [-5.781, 7.708, 3.406], [-9.634, 7.708, 3.406], [0.0, 3.854, 4.769], [-7.708, 7.708, 4.769], [3.854, 3.854, 4.769], [-3.854, 3.854, 4.769], [-3.854, 7.708, 4.769], [0.008, 5.769, 6.086], [-7.691, 9.631, 6.171], [0.053, 1.919, 6.152], [-3.895, 5.797, 6.115], [-7.752, 5.784, 6.168], [-1.935, 5.782, 7.383], [-1.917, 1.928, 7.415], [-5.818, 5.81, 7.498], [-9.586, 9.569, 7.57], [-5.799, 9.674, 7.603], [-2.024, 3.872, 8.744], [-5.696, 3.805, 8.769], [1.983, 3.886, 8.801], [-5.881, 7.707, 8.937], [-9.575, 7.707, 9.106], [-0.039, 3.943, 9.92], [-3.821, 7.518, 9.97], [-3.848, 3.791, 10.256], [-0.048, 0.199, 10.32], [-7.611, 7.767, 10.667], [-0.366, 2.382, 11.636], [-3.675, 5.797, 11.642], [-0.058, 5.574, 11.635], [-8.296, 9.891, 11.705], [-7.188, 5.1, 11.727], [-3.79, 3.736, 12.979], [-0.47, 0.437, 13.012], [-7.032, 6.99, 13.054], [-1.861, 5.66, 13.08], [1.414, 2.394, 13.109], [-5.124, 8.926, 13.171], [-1.194, 3.046, 13.763], [0.745, 5.009, 13.773], [-4.446, 6.3, 13.799], [-6.344, 4.377, 13.805], [-9.541, 7.558, 13.868], [-7.596, 9.482, 13.874], [-2.806, 4.651, 15.319], [-0.884, 6.629, 15.323], [2.325, 3.427, 15.35], [0.398, 1.46, 15.362], [-7.941, 5.956, 15.386], [-6.02, 7.857, 15.395], [-0.241, 4.04, 16.086], [-3.448, 7.239, 16.111], [-2.166, 2.116, 16.115], [-8.597, 8.532, 16.153], [-5.376, 5.313, 16.139], [-6.654, 10.476, 16.159], [-5.051, 8.853, 17.731], [-0.56, 0.505, 17.72], [-3.774, 3.718, 17.706], [-6.986, 6.929, 17.744], [1.365, 2.434, 17.706], [-1.846, 5.643, 17.686], [-6.344, 4.358, 18.499], [-9.552, 7.569, 18.518], [-1.202, 3.079, 18.474], [-4.412, 6.288, 18.497], [-7.622, 9.497, 18.51], [0.721, 5.002, 18.473], [-7.95, 5.96, 20.076], [0.401, 1.468, 20.047], [-2.811, 4.685, 20.035], [-6.019, 7.892, 20.077], [2.329, 3.395, 20.046], [-0.887, 6.606, 20.034], [-5.379, 5.323, 20.832], [-8.59, 8.533, 20.844], [-0.24, 4.043, 20.81], [-3.455, 7.25, 20.849], [-6.66, 10.458, 20.856], [-2.172, 2.109, 20.805]]}, "structure_relaxed_in_r2scan": {"lattice_angstrom": [[3.854, 3.854, 0.0], [-11.561, 7.707, 0.0], [4.572, -4.627, 37.308]], "species": ["Os", "Os", "Os", "Os", "Os", "Os", "Os", "Os", "Os", "Os", "Os", "Os", "Os", "Os", "Os", "Os", "Os", "Os", "Os", "Os", "Os", "Os", "Os", "Os", "P", "P", "P", "P", "P", "P", "Ga", "Ga", "Ga", "Ga", "Ga", "P", "P", "P", "P", "P", "Ga", "Ga", "Ga", "Ga", "Ga", "P", "P", "P", "P", "P", "Ga", "Ga", "Ga", "Ga", "Ga", "P", "P", "P", "P", "P", "Ga", "Ga", "Ga", "Ga", "Ga", "P", "P", "P", "P", "P", "Ga", "Ga", "Ga", "Ga", "Ga", "P", "P", "P", "P", "P", "Ga", "Ga", "Ga", "Ga", "Ga", "P", "P", "P", "P", "P", "Ga", "Ga", "Ga", "Ga", "Ga", "P", "P", "P", "P", "P", "Ga", "Ga", "Ga", "Ga", "Ga", "P", "P", "P", "P", "P", "Os", "Os", "Os", "Os", "Os", "Os", "Os", "Os", "Os", "Os", "Os", "Os", "Os", "Os", "Os", "Os", "Os", "Os", "Os", "Os", "Os", "Os", "Os", "Os", "Os", "Os", "Os", "Os", "Os", "Os", "Os", "Os", "Os", "Os", "Os", "Os", "Os", "Os", "Os", "Os", "Os", "Os", "Os", "Os", "Os", "Os", "Os", "Os"], "cartesian_positions_angstrom": [[-8.349, 8.342, -14.913], [-3.212, 7.062, -14.907], [-5.126, 5.133, -14.897], [-6.438, 10.275, -14.899], [-0.001, 3.847, -14.871], [-1.925, 1.922, -14.838], [-5.781, 7.702, -14.171], [-7.707, 5.774, -14.165], [0.668, 1.269, -14.113], [-0.669, 6.43, -14.109], [-2.525, 4.471, -14.108], [2.525, 3.225, -14.113], [-9.319, 7.401, -12.637], [-6.093, 4.149, -12.629], [-4.183, 6.129, -12.587], [-7.382, 9.276, -12.588], [-0.965, 2.905, -12.536], [0.966, 4.789, -12.533], [-4.841, 8.712, -11.885], [-6.721, 6.691, -11.876], [-0.317, 0.291, -11.837], [-3.536, 3.551, -11.833], [1.629, 2.23, -11.772], [-1.628, 5.472, -11.769], [-8.572, 6.863, -10.522], [-6.857, 4.676, -10.517], [-3.7, 5.371, -10.411], [-7.862, 10.034, -10.411], [-0.306, 2.075, -10.377], [0.308, 5.62, -10.377], [-1.749, 5.743, -8.979], [1.746, 1.968, -8.979], [-5.546, 5.738, -8.876], [-6.023, 9.689, -8.862], [-1.925, 1.928, -8.675], [-5.78, 7.71, -7.591], [-1.841, 7.655, -7.506], [-9.72, 7.769, -7.501], [-1.921, 3.905, -7.471], [1.922, 3.805, -7.47], [-7.724, 11.566, -6.098], [-3.83, 7.708, -6.173], [-7.73, 7.707, -6.172], [0.0, 3.854, -6.115], [-3.838, 3.85, -6.099], [0.0, 1.927, -4.769], [-7.708, 5.781, -4.769], [-7.708, 9.634, -4.769], [0.0, 5.781, -4.769], [-3.854, 5.781, -4.769], [-5.781, 9.634, -3.406], [-1.927, 5.781, -3.406], [-5.781, 5.781, -3.406], [1.927, 1.927, -3.406], [-1.927, 1.927, -3.406], [-9.634, 7.708, -2.044], [-1.927, 7.708, -2.044], [-5.781, 7.708, -2.044], [1.927, 3.854, -2.044], [-1.927, 3.854, -2.044], [-3.854, 7.708, -0.681], [0.0, 3.854, -0.681], [-3.854, 3.854, -0.681], [-7.708, 7.708, -0.681], [3.854, 3.854, -0.681], [-7.708, 5.781, 0.681], [0.0, 5.781, 0.681], [-3.854, 5.781, 0.681], [-7.708, 9.634, 0.681], [0.0, 1.927, 0.681], [-1.927, 5.781, 2.044], [-9.634, 9.634, 2.044], [-1.927, 1.927, 2.044], [-5.781, 5.781, 2.044], [-5.781, 9.634, 2.044], [-1.927, 7.708, 3.406], [1.927, 3.854, 3.406], [-1.927, 3.854, 3.406], [-5.781, 7.708, 3.406], [-9.634, 7.708, 3.406], [0.0, 3.854, 4.769], [-7.708, 7.708, 4.769], [3.854, 3.854, 4.769], [-3.854, 3.854, 4.769], [-3.854, 7.708, 4.769], [0.013, 5.77, 6.085], [-7.686, 9.634, 6.163], [0.051, 1.923, 6.147], [-3.894, 5.795, 6.11], [-7.744, 5.786, 6.159], [-1.932, 5.779, 7.382], [-1.914, 1.929, 7.431], [-5.814, 5.809, 7.502], [-9.582, 9.576, 7.57], [-5.793, 9.681, 7.603], [-2.001, 3.883, 8.753], [-5.696, 3.8, 8.765], [1.985, 3.886, 8.813], [-5.86, 7.711, 8.926], [-9.559, 7.721, 9.098], [-0.025, 3.944, 9.948], [-3.809, 7.512, 9.974], [-3.842, 3.774, 10.254], [-0.032, 0.223, 10.322], [-7.585, 7.761, 10.667], [-0.386, 2.369, 11.646], [-3.668, 5.794, 11.652], [-0.064, 5.594, 11.638], [-8.346, 9.924, 11.691], [-7.182, 5.071, 11.742], [-3.797, 3.746, 12.983], [-0.491, 0.445, 13.019], [-7.055, 6.977, 13.032], [-1.859, 5.647, 13.072], [1.399, 2.399, 13.104], [-5.134, 8.937, 13.159], [-1.214, 3.063, 13.771], [0.757, 4.993, 13.778], [-4.466, 6.305, 13.807], [-6.357, 4.376, 13.818], [-9.54, 7.546, 13.863], [-7.602, 9.48, 13.843], [-2.798, 4.635, 15.321], [-0.899, 6.646, 15.317], [2.307, 3.438, 15.35], [0.405, 1.446, 15.363], [-7.961, 5.952, 15.403], [-6.013, 7.849, 15.377], [-0.252, 4.05, 16.072], [-3.444, 7.234, 16.095], [-2.177, 2.12, 16.102], [-8.606, 8.535, 16.135], [-5.39, 5.319, 16.128], [-6.674, 10.485, 16.134], [-5.065, 8.847, 17.732], [-0.566, 0.5, 17.722], [-3.78, 3.717, 17.706], [-6.986, 6.94, 17.743], [1.359, 2.441, 17.709], [-1.853, 5.646, 17.699], [-6.347, 4.358, 18.494], [-9.561, 7.568, 18.506], [-1.208, 3.074, 18.462], [-4.418, 6.282, 18.494], [-7.632, 9.5, 18.503], [0.718, 5.005, 18.471], [-7.951, 5.963, 20.067], [0.4, 1.466, 20.038], [-2.817, 4.689, 20.024], [-6.029, 7.892, 20.072], [2.322, 3.401, 20.043], [-0.888, 6.603, 20.031], [-5.385, 5.322, 20.82], [-8.596, 8.534, 20.829], [-0.25, 4.031, 20.799], [-3.464, 7.256, 20.83], [-6.66, 10.458, 20.837], [-2.167, 2.122, 20.795]]}}, {"contact_face": "(10-10)", "contact_strains_percent": [4.9, -0.2], "area_angstrom2": 74.3, "formula": "Ga40Os63P44", "electron_barrier_eV": 1.06, "hole_barrier_eV": 1.17, "interface_energy_J_per_m2": 1.96, "rough_electron_barriers_at_the_semiconductors_upper_and_lower_faces_from_the_field_in_its_middle_eV": [1.34, 0.78], "depth_of_the_deepest_atom_whose_bonding_differs_from_the_bulks_angstrom": 4.1, "k_mesh": [4, 4, 1], "largest_force_eV_per_angstrom": 0.053, "relaxation_settled": true, "thickest_mixed_layer_angstrom": 2.0, "contact_atoms": 63, "contact_atoms_over_3.6_angstrom_from_the_semiconductors": 36, "structure_from_the_learned_potential": {"lattice_angstrom": [[3.854, 7.707, 0.0], [-7.707, 3.854, 0.0], [1.977, -0.635, 34.624]], "species": ["Os", "Os", "Os", "Os", "Os", "Os", "Os", "Os", "Os", "Os", "Os", "Os", "P", "P", "P", "Os", "Os", "P", "P", "Ga", "Ga", "Ga", "Os", "Ga", "P", "P", "P", "P", "P", "Ga", "Ga", "Ga", "Ga", "Ga", "Ga", "P", "P", "P", "P", "P", "Ga", "Ga", "Ga", "Ga", "Ga", "P", "P", "P", "P", "P", "Ga", "Ga", "Ga", "Ga", "Ga", "P", "P", "P", "P", "P", "Ga", "Ga", "Ga", "Ga", "Ga", "P", "P", "P", "P", "P", "Ga", "Ga", "Ga", "Ga", "Ga", "P", "P", "P", "P", "P", "Ga", "Ga", "Ga", "Ga", "Ga", "P", "P", "P", "P", "P", "Ga", "Ga", "Ga", "Ga", "Ga", "P", "P", "P", "P", "Os", "Os", "Os", "Os", "Os", "Os", "Os", "Os", "Os", "Os", "Os", "Os", "Os", "Os", "Os", "Os", "Os", "Os", "Os", "Os", "Os", "Os", "Os", "Os", "Os", "Os", "Os", "Os", "Os", "Os", "Os", "Os", "Os", "Os", "Os", "Os", "Os", "Os", "Os", "Os", "Os", "Os", "Os", "Os", "Os", "Os", "Os", "Os"], "cartesian_positions_angstrom": [[-3.204, 3.925, -12.57], [1.86, 4.456, -12.472], [3.172, 7.099, -12.493], [0.577, 1.874, -12.495], [-0.756, 8.862, -12.475], [-1.994, 6.395, -12.41], [-5.731, 3.46, -11.76], [-2.046, 1.629, -11.685], [-4.588, 6.028, -11.656], [-0.652, 4.099, -11.664], [-3.298, 8.659, -11.68], [0.582, 6.754, -11.663], [2.561, 5.816, -10.627], [-3.694, 2.979, -10.506], [-0.311, 2.156, -10.226], [-2.633, 4.967, -9.951], [-1.548, 7.599, -9.877], [-0.358, 5.645, -9.86], [-3.816, 6.955, -9.714], [-6.004, 4.958, -9.724], [0.805, 8.473, -9.487], [-2.028, 9.959, -9.469], [-0.113, 3.858, -8.552], [1.884, 5.588, -8.396], [-5.325, 7.252, -7.998], [-2.45, 3.281, -8.125], [-5.854, 3.776, -7.628], [-1.794, 7.711, -7.452], [1.896, 7.681, -7.497], [0.08, 7.73, -6.064], [-3.922, 3.822, -6.211], [-3.815, 7.713, -6.15], [0.014, 0.016, -6.186], [0.049, 3.833, -6.104], [-1.831, 5.448, -7.484], [-3.854, 1.927, -4.769], [-3.854, 5.781, -4.769], [-3.854, 9.634, -4.769], [0.0, 1.927, -4.769], [0.0, 5.781, -4.769], [1.927, 5.781, -3.406], [-1.927, 1.927, -3.406], [-1.927, 5.781, -3.406], [-1.927, 9.634, -3.406], [-5.781, 5.781, -3.406], [1.927, 7.708, -2.044], [-1.927, 3.854, -2.044], [-1.927, 7.708, -2.044], [-5.781, 3.854, -2.044], [1.927, 3.854, -2.044], [-3.854, 7.708, -0.681], [0.0, 0.0, -0.681], [0.0, 3.854, -0.681], [0.0, 7.708, -0.681], [-3.854, 3.854, -0.681], [-3.854, 9.634, 0.681], [0.0, 1.927, 0.681], [0.0, 5.781, 0.681], [0.0, 9.634, 0.681], [-3.854, 5.781, 0.681], [-1.927, 5.781, 2.044], [-1.927, 9.634, 2.044], [-5.781, 5.781, 2.044], [1.927, 5.781, 2.044], [-1.927, 1.927, 2.044], [-1.927, 7.708, 3.406], [-5.781, 3.854, 3.406], [1.927, 3.854, 3.406], [1.927, 7.708, 3.406], [-1.927, 3.854, 3.406], [0.0, 3.854, 4.769], [0.0, 7.708, 4.769], [-3.854, 3.854, 4.769], [-3.854, 7.708, 4.769], [-3.854, 11.561, 4.769], [-0.001, 5.78, 6.13], [0.017, 9.637, 6.116], [-3.85, 5.799, 6.149], [-3.86, 9.614, 6.149], [-0.017, 1.923, 6.115], [-5.811, 5.843, 7.471], [-1.897, 9.572, 7.47], [-1.926, 1.927, 7.503], [-1.913, 5.798, 7.518], [1.912, 5.763, 7.52], [-5.782, 3.853, 8.715], [1.804, 7.705, 8.867], [-1.809, 3.856, 8.865], [-1.807, 7.7, 8.948], [1.804, 3.858, 8.95], [-0.026, 0.086, 10.001], [-3.833, 3.762, 10.001], [-3.855, 7.708, 10.066], [-0.086, 4.281, 10.567], [0.079, 7.276, 10.57], [-3.564, 5.669, 11.427], [-4.142, 9.74, 11.425], [-0.421, 9.733, 11.575], [0.427, 1.819, 11.579], [-0.001, 5.778, 12.68], [-3.851, 7.703, 12.76], [1.152, 8.38, 12.811], [-1.146, 3.172, 12.815], [-2.421, 10.159, 12.893], [-5.284, 5.247, 12.898], [-2.569, 5.428, 13.534], [2.571, 6.123, 13.531], [-1.314, 7.909, 13.612], [1.319, 3.648, 13.617], [-3.777, 2.978, 13.639], [-0.074, 0.863, 13.64], [0.64, 7.043, 15.106], [-0.639, 4.507, 15.111], [-5.783, 3.843, 15.143], [-1.929, 1.916, 15.142], [-4.486, 6.442, 15.132], [-3.221, 8.961, 15.129], [-0.645, 9.296, 15.885], [0.642, 2.247, 15.882], [-1.923, 6.738, 15.901], [1.927, 4.818, 15.901], [3.188, 7.332, 15.918], [-3.191, 4.21, 15.916], [-5.137, 5.142, 17.476], [-1.278, 3.212, 17.473], [-2.577, 10.249, 17.484], [1.271, 8.324, 17.475], [-3.853, 7.705, 17.489], [0.003, 5.78, 17.474], [-0.006, 0.95, 18.237], [-3.855, 2.875, 18.234], [2.563, 6.085, 18.27], [-1.293, 8.01, 18.256], [1.292, 3.539, 18.242], [-2.564, 5.466, 18.25], [-5.774, 3.854, 19.797], [-1.934, 1.91, 19.82], [-3.218, 8.981, 19.857], [0.635, 7.048, 19.84], [-4.5, 6.405, 19.816], [-0.626, 4.523, 19.79], [3.214, 7.395, 20.581], [-0.655, 9.294, 20.596], [1.919, 4.806, 20.616], [-1.934, 6.73, 20.626], [0.645, 2.242, 20.552], [-3.207, 4.163, 20.551]]}, "structure_relaxed_in_r2scan": {"lattice_angstrom": [[3.854, 7.707, 0.0], [-7.707, 3.854, 0.0], [1.956, -0.612, 34.584]], "species": ["Os", "Os", "Os", "Os", "Os", "Os", "Os", "Os", "Os", "Os", "Os", "Os", "P", "P", "P", "Os", "Os", "P", "P", "Ga", "Ga", "Ga", "Os", "Ga", "P", "P", "P", "P", "P", "Ga", "Ga", "Ga", "Ga", "Ga", "Ga", "P", "P", "P", "P", "P", "Ga", "Ga", "Ga", "Ga", "Ga", "P", "P", "P", "P", "P", "Ga", "Ga", "Ga", "Ga", "Ga", "P", "P", "P", "P", "P", "Ga", "Ga", "Ga", "Ga", "Ga", "P", "P", "P", "P", "P", "Ga", "Ga", "Ga", "Ga", "Ga", "P", "P", "P", "P", "P", "Ga", "Ga", "Ga", "Ga", "Ga", "P", "P", "P", "P", "P", "Ga", "Ga", "Ga", "Ga", "Ga", "P", "P", "P", "P", "Os", "Os", "Os", "Os", "Os", "Os", "Os", "Os", "Os", "Os", "Os", "Os", "Os", "Os", "Os", "Os", "Os", "Os", "Os", "Os", "Os", "Os", "Os", "Os", "Os", "Os", "Os", "Os", "Os", "Os", "Os", "Os", "Os", "Os", "Os", "Os", "Os", "Os", "Os", "Os", "Os", "Os", "Os", "Os", "Os", "Os", "Os", "Os"], "cartesian_positions_angstrom": [[-3.17, 3.95, -12.519], [1.895, 4.457, -12.455], [3.187, 7.069, -12.49], [0.601, 1.857, -12.48], [-0.748, 8.818, -12.464], [-1.978, 6.392, -12.378], [-5.693, 3.437, -11.756], [-2.044, 1.616, -11.695], [-4.567, 6.02, -11.626], [-0.638, 4.056, -11.641], [-3.282, 8.65, -11.704], [0.638, 6.759, -11.646], [2.61, 5.793, -10.608], [-3.708, 2.929, -10.507], [-0.336, 2.148, -10.23], [-2.596, 4.915, -9.916], [-1.582, 7.558, -9.876], [-0.309, 5.653, -9.893], [-3.854, 6.837, -9.624], [-6.022, 4.96, -9.775], [0.792, 8.445, -9.496], [-2.087, 9.936, -9.488], [-0.191, 3.86, -8.586], [1.893, 5.57, -8.397], [-5.398, 7.236, -7.922], [-2.476, 3.254, -8.159], [-5.857, 3.794, -7.656], [-1.812, 7.698, -7.467], [1.874, 7.658, -7.489], [0.049, 7.719, -6.064], [-3.911, 3.824, -6.225], [-3.831, 7.718, -6.154], [0.015, 0.02, -6.197], [0.005, 3.833, -6.121], [-1.889, 5.431, -7.452], [-3.854, 1.927, -4.769], [-3.854, 5.781, -4.769], [-3.854, 9.634, -4.769], [0.0, 1.927, -4.769], [0.0, 5.781, -4.769], [1.927, 5.781, -3.406], [-1.927, 1.927, -3.406], [-1.927, 5.781, -3.406], [-1.927, 9.634, -3.406], [-5.781, 5.781, -3.406], [1.927, 7.708, -2.044], [-1.927, 3.854, -2.044], [-1.927, 7.708, -2.044], [-5.781, 3.854, -2.044], [1.927, 3.854, -2.044], [-3.854, 7.708, -0.681], [0.0, 0.0, -0.681], [0.0, 3.854, -0.681], [0.0, 7.708, -0.681], [-3.854, 3.854, -0.681], [-3.854, 9.634, 0.681], [0.0, 1.927, 0.681], [0.0, 5.781, 0.681], [0.0, 9.634, 0.681], [-3.854, 5.781, 0.681], [-1.927, 5.781, 2.044], [-1.927, 9.634, 2.044], [-5.781, 5.781, 2.044], [1.927, 5.781, 2.044], [-1.927, 1.927, 2.044], [-1.927, 7.708, 3.406], [-5.781, 3.854, 3.406], [1.927, 3.854, 3.406], [1.927, 7.708, 3.406], [-1.927, 3.854, 3.406], [0.0, 3.854, 4.769], [0.0, 7.708, 4.769], [-3.854, 3.854, 4.769], [-3.854, 7.708, 4.769], [-3.854, 11.561, 4.769], [0.0, 5.781, 6.133], [0.019, 9.638, 6.112], [-3.852, 5.802, 6.147], [-3.857, 9.612, 6.146], [-0.019, 1.923, 6.112], [-5.817, 5.85, 7.47], [-1.892, 9.566, 7.469], [-1.927, 1.927, 7.502], [-1.917, 5.806, 7.527], [1.917, 5.755, 7.529], [-5.782, 3.853, 8.7], [1.804, 7.702, 8.862], [-1.807, 3.86, 8.862], [-1.799, 7.713, 8.963], [1.796, 3.848, 8.965], [-0.016, 0.079, 9.972], [-3.841, 3.772, 9.971], [-3.854, 7.703, 10.068], [-0.093, 4.271, 10.588], [0.086, 7.283, 10.586], [-3.552, 5.682, 11.434], [-4.153, 9.729, 11.436], [-0.395, 9.79, 11.572], [0.394, 1.768, 11.572], [-0.0, 5.778, 12.694], [-3.857, 7.705, 12.767], [1.159, 8.386, 12.794], [-1.166, 3.164, 12.793], [-2.402, 10.153, 12.875], [-5.303, 5.257, 12.875], [-2.568, 5.423, 13.537], [2.561, 6.13, 13.537], [-1.315, 7.926, 13.604], [1.312, 3.631, 13.608], [-3.766, 2.979, 13.641], [-0.085, 0.867, 13.642], [0.636, 7.049, 15.099], [-0.639, 4.511, 15.094], [-5.78, 3.847, 15.099], [-1.929, 1.92, 15.125], [-4.493, 6.451, 15.12], [-3.212, 8.957, 15.124], [-0.642, 9.306, 15.875], [0.641, 2.248, 15.87], [-1.921, 6.751, 15.874], [1.919, 4.805, 15.872], [3.2, 7.34, 15.906], [-3.205, 4.214, 15.905], [-5.141, 5.145, 17.469], [-1.279, 3.225, 17.464], [-2.571, 10.26, 17.474], [1.279, 8.328, 17.466], [-3.852, 7.711, 17.466], [-0.002, 5.778, 17.441], [-0.005, 0.962, 18.236], [-3.86, 2.878, 18.231], [2.557, 6.086, 18.259], [-1.289, 8.019, 18.246], [1.292, 3.542, 18.228], [-2.564, 5.476, 18.237], [-5.766, 3.868, 19.792], [-1.93, 1.926, 19.821], [-3.229, 8.984, 19.842], [0.633, 7.05, 19.835], [-4.495, 6.413, 19.814], [-0.628, 4.515, 19.773], [3.214, 7.412, 20.552], [-0.642, 9.306, 20.578], [1.922, 4.804, 20.597], [-1.941, 6.714, 20.605], [0.643, 2.259, 20.538], [-3.207, 4.18, 20.542]]}}], "notes_on_the_results": {"notes": ["in cells 1 and 2 the two interfaces together are rich in the semiconductor's anions, as the search could choose among a face's endings and add atoms; a real contact with fewer to draw on could have another barrier", "in 1 of its 2 cells the two crystals have mixed, so the interface isn't abrupt: the barrier there is that of the mixed layer found, and not of the contact's own crystal and face, and the interface energy includes the heat of that reaction, as far as this thin cell and short search let it go", "the search could add or remove atoms at the chemical potentials given, as if from a reservoir, and the interface energy includes what that gained; had the two crystals been their only source, with pure elements left over, the same cells would give 2.06 J/m², or less if those elements reacted in turn"]}, "run_times": ["structure search with the learned potential PET-MAD, 6 runs (99 to 214 atoms): 515 to 828 s each on 16 vCPUs (AMD EPYC, Intel Xeon).", "r²SCAN relaxation in our DFT code, 2 runs (147 to 158 atoms): 267 to 501 s each on 16 vCPUs (AMD EPYC, Intel Xeon).", "r²SCAN single point in our DFT code (158 atoms): 808 s on 16 vCPUs (AMD EPYC).", "r²SCAN single point in our DFT code (147 atoms): 285 s on 16 vCPUs (AMD EPYC)."]}